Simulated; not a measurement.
{"formula": "Fe7Co", "space_group": "P4/mmm", "property": "magnetic moments under pressure", "method": {"name": "r²SCAN, from cells of slightly less and more volume with the shape and atoms relaxed, at 0 K", "program": "dft", "known_error": "In our tests of r²SCAN on three strongly magnetic metals, the net moment's fall with pressure was within 12% of the measured one in two of them, but three times too small in YFe₂, and in 29 crystals whose d ln m/d ln V was 1 or more, another meta-GGA found no magnetic order in half, and typically differed by a factor of two in the rest."}, "notes": ["The remaining notes are on the crystal's structure and ground state.", "r²SCAN puts the magnetic metals Cr, Fe and Co too low in energy beside many of their compounds, so one that has been made can seem unstable, most of all where that element is among its competing phases.", "r²SCAN can give a metal moments that are too large, or that the real one lacks, and can choose the wrong order."], "structure": {"cell": {"a": 4.017, "c": 5.747}, "sites": [["Fe", "1a", 0, 0, 0], ["Fe", "1b", 0, 0, 0.5], ["Fe", "1c", 0.5, 0.5, 0], ["Fe", "4i", 0, 0.5, 0.2544], ["Co", "1d", 0.5, 0.5, 0.5]], "relaxed_in": "r²SCAN", "starting_structure": "a calculated one from the Alexandria database"}, "values": {"log_moment_slope_with_log_volume": 0.56, "hydrostatic_bulk_modulus_GPa": 180}, "ground_state": {"method": "r²SCAN", "program": "dft", "energy_above_hull_meV_per_atom": 7, "magnetic_order": "ferromagnetic"}, "notes_on_the_results": {"notes": ["With 2% less and more volume (steps of 0.02 in ln V), and the shape and atoms relaxed, in the same magnetic order, the pressure changes by +3.64 and −3.56 GPa, which is a bulk modulus of 180 GPa. Each 1% of volume changes a by 0.32% and c by 0.37%.", "The integral of the spin density's size, which is 2.85 μB per atom, changes by −1.25% when squeezed and by +0.98% when stretched, so d ln m/d ln V is 0.56. The net moment changes by −0.226 and +0.149 μB per formula unit."]}, "run_times": {"this_property": ["r²SCAN relaxation in a fixed cell, 7 runs (8 atoms, 864 k-points, spin-polarised): from 12 s (1 step) to 23 s (3 steps) on 16 vCPUs (AMD EPYC), summing to 1.9 min."]}}